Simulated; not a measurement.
{"stack_from_the_bottom_up": "Ru(0001) | 7 atomic planes of N-terminated WC-type TaN(0001) | Ru(0001)", "subject": "The electrical resistance and the adhesion of a thin crystalline layer between two conductors, as at the floor of a via in a chip's wiring.", "series": ["Conductors on both sides of 7 atomic planes of N-terminated WC-type TaN(0001) (what changes is the conductor, and with it the match of the lattices)", "Liners between two crystals of Ru(0001) (what changes is the liner, which is one sheet, a film of about 1 nm, or a few such films)"], "method": {"structure": "Plane-wave PAW r²SCAN in our DFT code, at 0 K, with a smooth cutoff centred on 510 eV and no spin–orbit coupling. The slab has 251 atoms and 100 Å², with vacuum beyond it and a dipole correction. Its crystals share one plane lattice, at which each bulk was relaxed along the normal. Each lead's outer planes keep that bulk's spacing, and the upper ones move as one block. The rest was relaxed with 8 k-points in the plane and 0.2 eV of Gaussian smearing, without spin.", "search": "The learned potentials PET-MAD-XS and PET-MAD proposed forms, in 360 relaxations and short anneals. Those varied each crystal's translation and twin, and the number of each lead's atoms at its face (by whole formula units), which come from or go to its bulk. 2 of 2 independent searches ended within 0.01 J/m² of PET-MAD's lowest. r²SCAN relaxed 6 forms, and the lowest that kept both leads' crystals whole is given. The faces, their terminations and orientation, and the repeat were chosen, and not searched. The interfaces were kept sharp, so mixing and reaction weren't tried.", "resistance": "Landauer transmission at zero bias between two semi-infinite perfect crystals, from plane-wave PAW DFT in our DFT code, in r²SCAN, PBEsol and LAK (the meta-GGA of Lebeda, Aschebrock and Kümmel), all on one structure. The junction's potential comes from a slab of 427 atoms, with about 15 Å or more of each crystal, k-points that span 38 Å or more, a Gaussian smearing of 0.1 eV and no search for lower electronic states. Each crystal's potential comes from a bulk run of its own. The plane waves fade out smoothly around 510 eV in r²SCAN, 480 eV in PBEsol and 570 eV in LAK. The conductance per area, G, is averaged over the electrons' energies at 300 K, with the atoms at rest, and is summed over 52 inequivalent k-points in r²SCAN, on a fixed mesh of 10×10. With G₁ and G₂ the perfect crystals' ballistic conductances, the specific resistance is 1/G − (1/G₁ + 1/G₂)/2, a formula that takes the arriving electrons' directions to be randomised. 1 fΩ m² is 10⁻¹⁵ Ω m².", "adhesion": "The work of adhesion parts two materials. A bare lead is left with a perfect, pure face, for which any atoms come from or go to its bulk, and a film stays on its other side. The stack has the same layers from both ends, so only its upper side was parted. Each half keeps the stack's plane lattice, and was shaken and relaxed by r²SCAN, with no search for reconstructions. The energies are single points with 16 k-points and 0.15 eV of smearing, extrapolated to none, each with a search for lower electronic states, which tries other magnetic orders in r²SCAN only. PBEsol and RPBE use r²SCAN's structures, scaled evenly to their own mean volume of the two leads."}, "checks_and_errors": {"resistance": "This method missed its lab check. On sharp joins of 27 pairs of elemental metals, the main method differed from the resistances measured in cold, mostly sputtered multilayers by a factor of 1.8 on average, with 16 too high, and several off by over threefold. A magnet counted by a quarter of the sum of its two spins' resistances. Without the 4 pairs that mix most in those samples the mean factor was 1.6. Where two pairs' measurements differ by over 75%, it ordered them rightly 83% of the time. Through a layer of h-BN it was many orders of magnitude under the one measurement, whose transferred sheet may not have been in clean contact. We found no usable measurement for a conducting liner, a residue or a compound's join. As a second code, SIESTA with TBtrans repeated 88 of our smaller junctions in PBEsol, on the same structures and by the same formula. Of those, 53 had a liner or residue, and 81 were drawn at random. It gave no result on 2 more. It hadn't finished 2 more. Our DFT code's whole resistance differed from SIESTA's by a median 1.9%, and by at most 17%.", "adhesion": "Works of adhesion missed our lab check, on 12 similar pairs, nearly all with Cu. Clean cells at 0 K differed from the measurements, most of which were made hot, by 99% of their size on average (10 too high).", "our_tests_of_these_stacks": "In 12 stacks, longer leads with refined k-points moved the resistance by under 4%, but by 9% through graphene. In eight, denser k-points moved the work by under 1%. Relaxing 4 Å more of each lead moved the work by up to 3%, and the resistance by up to 4% in six joins and by 5, 9 and 21% through three crystalline films. In 11 such stacks drawn at random, a search of twice the effort from another seed found a form over 0.01 J/m² lower once, by 0.08 J/m². The match matters more: Mo(001) | TiN(001) | Mo(001) had about three times the resistance and twice the adhesion with Mo[100] along TiN[110], atom for atom, as with their cube axes aligned, at 8:9 cells.", "limits": "The film has no vacancies or grain boundaries, and its atoms are at rest, so it lacks a real film's own resistivity, and its resistance needn't rise with its thickness. A real liner is often amorphous, off its formula or oxidised. A small repeat has no widely spaced misfit dislocations, and fixes the crystals' orientation and strain."}, "layers_in_r²SCAN": {"lower Ru": {"crystal": "hcp", "surface_cells": 16, "principal_strains_in_the_plane_percent": [-0.7, -0.7], "strain_along_the_normal_percent": 0.4}, "TaN": {"crystal": "WC type", "surface_cells": 13, "principal_strains_in_the_plane_percent": [1.4, 1.4], "height_from_its_lowest_atom_to_its_highest_A": 8.34, "mean_and_largest_distance_of_an_atom_from_its_crystal's_site_A": [0.08, 0.32], "least_angle_between_its_closest_rows_of_metal_atoms_and_those_of_the_crystal_below_deg": 14}, "upper Ru": {"crystal": "hcp", "surface_cells": 16, "principal_strains_in_the_plane_percent": [-0.7, -0.7], "strain_along_the_normal_percent": 0.4, "least_angle_between_its_closest_rows_of_metal_atoms_and_those_of_the_crystal_below_deg": 14}, "atoms_added_to_the_lower_and_the_upper_lead's_perfect_face": [0, 0]}, "resistance": {"by_method": {"r²SCAN": {"specific_resistance_fOhm_m2": 9.84, "conductance_per_fOhm_m2": 0.09585, "perfect_crystal's_ballistic_conductance_per_fOhm_m2": 1.68, "percent_of_channels_reflected": 94.3, "change_in_the_resistance_on_every_other_k_point_percent": -1.2}, "PBEsol": {"specific_resistance_fOhm_m2": 8.56, "conductance_per_fOhm_m2": 0.1092, "perfect_crystal's_ballistic_conductance_per_fOhm_m2": 1.68, "percent_of_channels_reflected": 93.5, "change_in_the_resistance_on_every_other_k_point_percent": -2.3}, "LAK": {"specific_resistance_fOhm_m2": 10.6, "conductance_per_fOhm_m2": 0.08939, "perfect_crystal's_ballistic_conductance_per_fOhm_m2": 1.69, "percent_of_channels_reflected": 94.7, "change_in_the_resistance_on_every_other_k_point_percent": -1.1}}, "range_across_methods_as_percent_of_their_mean": 21.1, "what_it_adds_to_a_via_of_10_by_10_nm_in_r²SCAN_ohm": 98.4}, "adhesion": {"TaN | upper Ru": {"work_of_adhesion_J_m2": {"r²SCAN": 3.12, "PBEsol": 3.45, "RPBE": 2.17}, "work_functions_of_the_parted_faces_in_r²SCAN_eV": {"lower half": 6.33, "upper half": 4.99}}}, "other_low_forms": [{"r²SCAN_energy_over_the_given_form_J_m2": 0.032, "atoms_added_to_the_lower_and_the_upper_lead's_perfect_face": [-1, 0], "r²SCAN_specific_resistance_fOhm_m2": 10.8}], "with_copper_for_comparison": {"Cu(111) | 7 atomic planes of N-terminated WC-type TaN(0001) | Cu(111)": {"specific_resistance_fOhm_m2": {"r²SCAN": 5.81, "PBEsol": 4.98, "LAK": 7.13}, "work_of_adhesion_J_m2": {"r²SCAN": 2.37, "PBEsol": 2.5, "RPBE": 1.2}}}, "bonds_and_charges_in_r²SCAN": {"lower Ru | TaN": {"spacing_of_the_two_first_layers_A": 1.8, "their_ranges_of_heights_A": [0.16, 0.18], "pairs_of_the_two_materials": {"Ru-N": {"shortest_A": 1.99, "within_2.59_A": {"per_nm2": 19.0, "mean_A": 2.11}}, "Ru-Ta": {"shortest_A": 3.0, "within_3.48_A": {"per_nm2": 18.0, "mean_A": 3.2}}}, "atoms_at_the_interface": {"lower Ru": {"Ru": {"atoms": 16, "mean_bader_charge_e": 0.29}}, "TaN": {"N": {"atoms": 13, "mean_bader_charge_e": -1.46}}}}, "TaN | upper Ru": {"spacing_of_the_two_first_layers_A": 1.8, "their_ranges_of_heights_A": [0.19, 0.15], "pairs_of_the_two_materials": {"N-Ru": {"shortest_A": 1.98, "within_2.59_A": {"per_nm2": 19.0, "mean_A": 2.11}}, "Ta-Ru": {"shortest_A": 2.99, "within_3.48_A": {"per_nm2": 18.0, "mean_A": 3.22}}}, "atoms_at_the_interface": {"TaN": {"N": {"atoms": 13, "mean_bader_charge_e": -1.46}}, "upper Ru": {"Ru": {"atoms": 16, "mean_bader_charge_e": 0.29}}}}, "the leads' deeper relaxed planes": {"lower Ru": {"Ru": {"atoms": 32, "mean_bader_charge_e": 0.01}}, "upper Ru": {"Ru": {"atoms": 32, "mean_bader_charge_e": 0.01}}}, "net_bader_charge_e_per_nm2": {"lower Ru": 5.0, "TaN": -10.0, "upper Ru": 5.0}}, "structure": {"about": "The relaxed slab. Its first 32 atoms and its next 32 are perfect crystal, which the lower and the upper lead continue.", "cell_A": [[10.7408, 0.0, 0.0], [-5.3704, 9.3018, 0.0], [0.0, 0.0, 42.0]], "atoms_A": [["Ru", 0.0, 0.0, 8.639], ["Ru", -1.343, 2.325, 8.639], ["Ru", -2.685, 4.651, 8.639], ["Ru", -4.028, 6.976, 8.639], ["Ru", 2.685, 0.0, 8.639], ["Ru", 1.343, 2.325, 8.639], ["Ru", 0.0, 4.651, 8.639], ["Ru", -1.343, 6.976, 8.639], ["Ru", 5.37, 0.0, 8.639], ["Ru", 4.028, 2.325, 8.639], ["Ru", 2.685, 4.651, 8.639], ["Ru", 1.343, 6.976, 8.639], ["Ru", 8.056, 0.0, 8.639], ["Ru", 6.713, 2.325, 8.639], ["Ru", 5.37, 4.651, 8.639], ["Ru", 4.028, 6.976, 8.639], ["Ru", -4.028, 8.527, 6.5], ["Ru", 0.0, 1.55, 6.5], ["Ru", -1.343, 3.876, 6.5], ["Ru", -2.685, 6.201, 6.5], ["Ru", -1.343, 8.527, 6.5], ["Ru", 2.685, 1.55, 6.5], ["Ru", 1.343, 3.876, 6.5], ["Ru", 0.0, 6.201, 6.5], ["Ru", 1.343, 8.527, 6.5], ["Ru", 5.37, 1.55, 6.5], ["Ru", 4.028, 3.876, 6.5], ["Ru", 2.685, 6.201, 6.5], ["Ru", 4.028, 8.527, 6.5], ["Ru", 8.056, 1.55, 6.5], ["Ru", 6.713, 3.876, 6.5], ["Ru", 5.37, 6.201, 6.5], ["Ru", -1.439, 3.464, 33.18], ["Ru", -2.781, 5.79, 33.18], ["Ru", -4.124, 8.115, 33.18], ["Ru", -0.096, 1.139, 33.18], ["Ru", 1.246, 3.464, 33.18], ["Ru", -0.096, 5.79, 33.18], ["Ru", -1.439, 8.115, 33.18], ["Ru", 2.589, 1.139, 33.18], ["Ru", 3.932, 3.464, 33.18], ["Ru", 2.589, 5.79, 33.18], ["Ru", 1.246, 8.115, 33.18], ["Ru", 5.274, 1.139, 33.18], ["Ru", 6.617, 3.464, 33.18], ["Ru", 5.274, 5.79, 33.18], ["Ru", 3.932, 8.115, 33.18], ["Ru", 7.959, 1.139, 33.18], ["Ru", 7.959, 4.239, 35.32], ["Ru", 6.617, 6.565, 35.32], ["Ru", 5.274, 8.89, 35.32], ["Ru", 9.302, 1.914, 35.32], ["Ru", -0.096, 4.239, 35.32], ["Ru", -1.439, 6.565, 35.32], ["Ru", -2.781, 8.89, 35.32], ["Ru", 1.246, 1.914, 35.32], ["Ru", 2.589, 4.239, 35.32], ["Ru", 1.246, 6.565, 35.32], ["Ru", -0.096, 8.89, 35.32], ["Ru", 3.932, 1.914, 35.32], ["Ru", 5.274, 4.239, 35.32], ["Ru", 3.932, 6.565, 35.32], ["Ru", 2.589, 8.89, 35.32], ["Ru", 6.617, 1.914, 35.32], ["Ru", -4.01, 8.468, 15.096], ["Ru", -0.055, 1.508, 14.982], ["Ru", -1.346, 3.877, 14.938], ["Ru", -2.619, 6.207, 14.981], ["Ru", -1.259, 8.496, 15.022], ["Ru", 2.61, 1.493, 15.02], ["Ru", 1.31, 3.814, 14.984], ["Ru", 0.06, 6.182, 14.984], ["Ru", 1.382, 8.575, 15.093], ["Ru", 5.347, 1.639, 15.017], ["Ru", 3.966, 3.885, 15.099], ["Ru", 2.692, 6.185, 15.05], ["Ru", 4.007, 8.53, 15.045], ["Ru", 8.012, 1.61, 14.978], ["Ru", 6.697, 3.939, 14.986], ["Ru", 5.378, 6.218, 15.05], ["Ru", -5.354, 9.288, 12.939], ["Ru", -1.337, 2.325, 12.898], ["Ru", 8.044, 4.644, 12.898], ["Ru", 6.705, 6.971, 12.948], ["Ru", 2.693, -0.004, 12.946], ["Ru", 1.351, 2.325, 12.912], ["Ru", -0.006, 4.663, 12.898], ["Ru", -1.35, 6.99, 12.912], ["Ru", 5.367, 0.012, 12.945], ["Ru", 4.014, 2.32, 12.945], ["Ru", 2.679, 4.66, 12.949], ["Ru", 1.344, 7.001, 12.94], ["Ru", 8.061, 0.001, 12.946], ["Ru", 6.7, 2.317, 12.91], ["Ru", 5.344, 4.644, 12.941], ["Ru", 4.025, 6.977, 12.972], ["Ru", -4.022, 8.517, 10.786], ["Ru", -0.004, 1.545, 10.769], ["Ru", -1.344, 3.876, 10.757], ["Ru", -2.684, 6.198, 10.77], ["Ru", -1.337, 8.529, 10.761], ["Ru", 2.68, 1.543, 10.761], ["Ru", 1.336, 3.875, 10.771], ["Ru", 0.004, 6.203, 10.77], ["Ru", 1.345, 8.537, 10.786], ["Ru", 5.364, 1.556, 10.761], ["Ru", 4.014, 3.875, 10.788], ["Ru", 2.682, 6.204, 10.798], ["Ru", 4.029, 8.526, 10.796], ["Ru", 8.055, 1.555, 10.769], ["Ru", 6.707, 3.88, 10.77], ["Ru", 5.366, 6.199, 10.797], ["N", 2.78, 8.158, 16.762], ["N", -0.063, 8.847, 16.75], ["N", 2.323, 0.298, 16.755], ["N", -0.516, 1.04, 16.867], ["N", 7.388, 1.729, 16.875], ["N", 4.472, 2.505, 16.757], ["N", 1.543, 3.208, 16.876], ["N", -1.336, 3.88, 16.926], ["N", 6.534, 4.597, 16.865], ["N", 3.645, 5.307, 16.764], ["N", 0.72, 6.01, 16.861], ["N", -2.194, 6.709, 16.872], ["N", 5.68, 7.479, 16.766], ["Ta", 2.393, 6.496, 18.016], ["Ta", -0.528, 7.23, 18.002], ["Ta", -3.412, 7.951, 18.019], ["Ta", 4.437, 8.649, 18.017], ["Ta", 6.92, 0.049, 18.014], ["Ta", 4.035, 0.782, 17.967], ["Ta", 1.163, 1.509, 18.012], ["Ta", 9.004, 2.201, 18.042], ["Ta", 6.103, 2.907, 18.008], ["Ta", 3.228, 3.645, 18.022], ["Ta", 0.323, 4.373, 18.04], ["Ta", -2.589, 5.072, 18.041], ["Ta", 5.278, 5.802, 18.021], ["N", 2.794, 8.167, 19.484], ["N", -0.105, 8.889, 19.469], ["N", 2.383, 0.312, 19.477], ["N", -0.507, 1.018, 19.51], ["N", 7.339, 1.724, 19.507], ["N", 4.454, 2.446, 19.477], ["N", 1.57, 3.172, 19.513], ["N", -1.334, 3.881, 19.533], ["N", 6.51, 4.601, 19.51], ["N", 3.634, 5.314, 19.491], ["N", 0.736, 6.027, 19.504], ["N", -2.174, 6.751, 19.506], ["N", 5.683, 7.466, 19.491], ["Ta", 2.387, 6.506, 20.907], ["Ta", -0.51, 7.22, 20.895], ["Ta", -3.402, 7.937, 20.905], ["Ta", 4.45, 8.653, 20.911], ["Ta", 6.927, 0.065, 20.896], ["Ta", 4.033, 0.782, 20.879], ["Ta", 1.146, 1.499, 20.912], ["Ta", 8.994, 2.211, 20.925], ["Ta", 6.098, 2.927, 20.905], ["Ta", 3.211, 3.645, 20.91], ["Ta", 0.32, 4.359, 20.924], ["Ta", -2.576, 5.073, 20.922], ["Ta", 5.275, 5.791, 20.922], ["N", 2.807, 8.184, 22.306], ["N", -0.098, 8.892, 22.282], ["N", 2.38, 0.304, 22.305], ["N", -0.501, 1.021, 22.343], ["N", 7.34, 1.739, 22.313], ["N", 4.436, 2.453, 22.3], ["N", 1.555, 3.17, 22.342], ["N", -1.336, 3.876, 22.349], ["N", 6.505, 4.597, 22.333], ["N", 3.627, 5.319, 22.331], ["N", 0.735, 6.028, 22.314], ["N", -2.159, 6.733, 22.308], ["N", 5.691, 7.455, 22.33], ["Ta", 2.403, 6.514, 23.792], ["Ta", -0.496, 7.211, 23.784], ["Ta", -3.403, 7.916, 23.789], ["Ta", 4.463, 8.654, 23.801], ["Ta", 6.93, 0.084, 23.784], ["Ta", 4.019, 0.775, 23.776], ["Ta", 1.142, 1.506, 23.814], ["Ta", 9.004, 2.21, 23.819], ["Ta", 6.083, 2.94, 23.792], ["Ta", 3.201, 3.654, 23.799], ["Ta", 0.312, 4.352, 23.818], ["Ta", -2.579, 5.061, 23.806], ["Ta", 5.275, 5.79, 23.834], ["N", 2.78, 8.22, 24.937], ["N", -0.097, 8.892, 24.893], ["N", 2.39, 0.266, 24.945], ["N", -0.501, 1.005, 25.083], ["N", 7.303, 1.75, 24.948], ["N", 4.416, 2.412, 24.934], ["N", 1.566, 3.178, 25.083], ["N", -1.349, 3.884, 25.086], ["N", 6.529, 4.567, 25.051], ["N", 3.587, 5.311, 25.049], ["N", 0.762, 6.055, 24.949], ["N", -2.115, 6.737, 24.938], ["N", 5.706, 7.489, 25.049], ["Ru", 7.944, 4.284, 26.72], ["Ru", 6.584, 6.622, 26.817], ["Ru", 5.245, 8.85, 26.714], ["Ru", 9.298, 1.857, 26.775], ["Ru", -0.139, 4.276, 26.775], ["Ru", -1.499, 6.622, 26.833], ["Ru", -2.773, 8.967, 26.834], ["Ru", 1.306, 1.937, 26.774], ["Ru", 2.645, 4.233, 26.715], ["Ru", 1.181, 6.531, 26.837], ["Ru", -0.093, 8.89, 26.869], ["Ru", 4.016, 1.94, 26.831], ["Ru", 5.344, 4.24, 26.818], ["Ru", 3.902, 6.507, 26.822], ["Ru", 2.574, 8.807, 26.832], ["Ru", 6.683, 1.871, 26.837], ["Ru", -1.432, 3.459, 28.871], ["Ru", -2.776, 5.779, 28.878], ["Ru", -4.127, 8.12, 28.871], ["Ru", -0.09, 1.143, 28.87], ["Ru", 1.245, 3.463, 28.871], ["Ru", -0.091, 5.777, 28.903], ["Ru", -1.435, 8.115, 28.923], ["Ru", 2.582, 1.142, 28.902], ["Ru", 3.925, 3.465, 28.878], ["Ru", 2.59, 5.781, 28.873], ["Ru", 1.249, 8.115, 28.924], ["Ru", 5.277, 1.137, 28.923], ["Ru", 6.628, 3.465, 28.873], ["Ru", 5.278, 5.789, 28.863], ["Ru", 3.942, 8.122, 28.878], ["Ru", 7.972, 1.145, 28.903], ["Ru", 7.965, 4.235, 31.034], ["Ru", 6.619, 6.569, 31.03], ["Ru", 5.279, 8.895, 31.032], ["Ru", 9.309, 1.914, 31.055], ["Ru", -0.097, 4.235, 31.055], ["Ru", -1.443, 6.564, 31.048], ["Ru", -2.781, 8.896, 31.05], ["Ru", 1.247, 1.919, 31.054], ["Ru", 2.586, 4.238, 31.033], ["Ru", 1.243, 6.561, 31.05], ["Ru", -0.094, 8.89, 31.059], ["Ru", 3.936, 1.919, 31.049], ["Ru", 5.279, 4.238, 31.031], ["Ru", 3.93, 6.564, 31.031], ["Ru", 2.595, 8.887, 31.048], ["Ru", 6.625, 1.912, 31.05]]}, "run_times": ["r²SCAN relaxation of a bulk crystal, in our DFT code (2 atoms): 8 s on 8 vCPUs (AMD EPYC).", "r²SCAN relaxation of a bulk crystal, in our DFT code (2 atoms): 9 s on 16 vCPUs (AMD EPYC).", "r²SCAN relaxation of the bulk crystals on their common plane lattice, in our DFT code (2 atoms): 27 s on 16 vCPUs (AMD EPYC).", "search for the stack's forms with the learned potentials PET-MAD-XS and PET-MAD, 2 runs (251 atoms): 1,647 to 2,532 s each on 16 vCPUs (AMD EPYC).", "r²SCAN relaxation of the stack, in our DFT code, 6 runs (249 to 251 atoms): 42 to 66 s each on one H200.", "r²SCAN single point of a strained bulk crystal, in our DFT code (2 atoms): 19 s on 16 vCPUs (AMD EPYC).", "r²SCAN single point, in our DFT code, 4 runs (80 to 251 atoms): 42 to 453 s each on one H200.", "r²SCAN relaxation of one of the parted halves, in our DFT code, 2 runs (80 to 171 atoms): 16 to 25 s each on one H200.", "PBEsol relaxation of a bulk crystal, in our DFT code (2 atoms): 10 s on 8 vCPUs (AMD EPYC).", "PBEsol single point, in our DFT code, 3 runs (80 to 251 atoms): 24 to 100 s each on one H200.", "RPBE relaxation of a bulk crystal, in our DFT code (2 atoms): 10 s on 8 vCPUs (AMD EPYC).", "RPBE single point, in our DFT code, 3 runs (80 to 251 atoms): 33 to 114 s each on one H200.", "r²SCAN transmission in our DFT code, 2 runs (426 to 427 atoms): 294 to 298 s each on one H200.", "PBEsol transmission in our DFT code (427 atoms): 271 s on one H200.", "LAK transmission in our DFT code (427 atoms): 326 s on one H200."]}